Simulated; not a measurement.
{"formula": "Sc2MgCo9", "space_group": "R-3m", "property": "magnetic ground state among collinear orders", "method": {"name": "r²SCAN", "program": "dft", "known_error": "On metals of V to Ni other than oxides and halides in our tests, it told rightly whether a magnet has a net moment or is an antiferromagnet in 82 of 96, made strong magnets' net moments 14% too large on average, and gave moments to 13 of 22 that have no magnetic order. Its competing phases and elements may have used any of our builds. Put on one zero, their energies agreed within 0.13 meV per atom in nine of ten, but about one magnetic run in fifty ended in another state."}, "notes": ["The moments are spins alone, and a site's is that within a sphere whose radius is about 0.4 of its atom's shortest bond.", "A label such as Co1 counts that element's sites, in the structure's order.", "Moments that are too large can reverse the polarisation's sign, as they do in iron.", "r²SCAN puts the magnetic metals Cr, Fe and Co too low in energy beside many of their compounds, so one that has been made can seem unstable, most of all where that element is among its competing phases.", "In our tests r²SCAN made most magnetic metals' net moments too large, a few by over half. A weak moment can be several times too large, and even a large one may not be real."], "caution": "Some of these results are doubtful; see the notes after them.", "values": {"magnetic_order": "ferromagnetic", "kind_of_order_is_decided_in_this_method": true, "net_moment_μB_per_formula_unit": 13.49, "magnetisation_T": 0.99, "site_moments_μB": {"Sc": -0.41, "Mg": -0.07, "Co1": 1.82, "Co2": 1.96, "Co3": 1.75}, "spin_polarisation_at_fermi_level_percent": -60, "list_of_orders": [{"order": "parallel spins", "energy_meV_per_magnetic_atom": 0}, {"order": "spins opposed in none of the Co1–Co3 pairs at 2.40 Å, half of the Co2–Co3 pairs at 2.40 Å and none of the Co1–Co2 pairs at 3.86 Å", "energy_meV_per_magnetic_atom": 119}, {"order": "spins opposed in none of the Co1–Co3 pairs at 2.40 Å, half of the Co2–Co3 pairs at 2.40 Å and all of the Co1–Co2 pairs at 3.86 Å", "energy_meV_per_magnetic_atom": 126}]}, "structure": {"cell": {"a": 4.868, "c": 23.274}, "sites": [["Sc", "6c", 0, 0, 0.1404], ["Mg", "3a", 0, 0, 0], ["Co", "3b", 0, 0, 0.5], ["Co", "6c", 0, 0, 0.3339], ["Co", "18h", 0.1653, 0.8347, 0.2497]], "relaxed_in": "r²SCAN", "starting_structure": "a calculated one from the Alexandria database"}, "ground_state": {"method": "r²SCAN", "program": "dft", "energy_above_hull_meV_per_atom": 51}, "notes_on_the_results": {"notes": ["By their coarse meshes of k-points, the list's energies can be several meV off.", "The polarisation is averaged over about 0.1 eV, and is negative since it favours the minority spin.", "The opposed moments on Sc are too small to count in the order's name, and over 0.5 μB they would make it ferrimagnetic.", "This is the lowest state found from 15 collinear starts. The list's distances and energies, per Co, are from rougher runs with fewer k-points, on the structure relaxed from parallel spins. With the two compared states relaxed and with the full k-points, the best other state (spins opposed in half of the Co1–Co3 pairs at 2.40 Å, half of Co2–Co3 at 2.40 Å and none of Co1–Co2 at 3.86 Å) lies 103 meV per Co higher. The list leaves out further states, from +160 up.", "The best other state has relaxed into a structure that differs from the ground state's by a strain of up to 3.8% and shifts of up to 0.13 Å. A start with parallel spins that is relaxed from there reaches no clearly lower form."]}}